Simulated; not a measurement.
{"formula": "CuWO4", "space_group": "P-1", "property": "relaxed structure and ground state", "method": {"name": "r²SCAN+rVV10", "program": "dft", "spin_orbit_shift_from": {"band gap": "r²SCAN+rVV10+SOC", "formation energy": "r²SCAN+rVV10+SOC"}, "in_general": "The crystal is relaxed with density functional theory in a plane-wave PAW code, using r²SCAN+rVV10, with spin. That is r²SCAN, a meta-GGA functional, with the nonlocal rVV10 term for dispersion forces. DFT starts from a learned potential's guess (PET-MAD or PET-OMat) where that lies near the starting structure, and from the starting structure too where the guess goes far. A few collinear magnetic orders are tried wherever a moment survives, and the relaxation keeps the starting symmetry unless such an order lowers it. All this is at 0 K, for perfectly ordered crystals, without zero-point energy, spin–orbit coupling or a Hubbard U."}, "values": {"volume_Å3_per_atom": 10.91, "density_g_per_cm3": 7.9, "formation_energy_eV_per_atom": -1.832, "cohesive_energy_eV_per_atom": 5.82, "band_gap_eV": 1.15, "least_direct_gap_eV": 1.18, "formation_energy_with_spin_orbit_eV_per_atom": -1.823, "band_gap_with_spin_orbit_eV": 1.14, "magnetic_order": "antiferromagnetic", "net_spin_moment_μB_per_formula_unit": 0.0, "largest_atomic_spin_moment_μB": 0.68}, "structure": {"cell": {"a": 4.67, "b": 4.859, "c": 5.822, "alpha": 88.04, "beta": 83.06, "gamma": 87.53}, "sites": [["Cu", "2i", 0.0045, 0.2469, 0.3429], ["W", "2i", 0.48, 0.2539, 0.8263], ["O", "2i", 0.2357, 0.9053, 0.3817], ["O", "2i", 0.2475, 0.4278, 0.6449], ["O", "2i", 0.2807, 0.9452, 0.9089], ["O", "2i", 0.2834, 0.4288, 0.1189]], "relaxed_in": "r²SCAN+rVV10", "starting_structure": "a measured one from the Crystallography Open Database", "before_relaxation": {"space_group": "P-1", "cell": {"a": 4.71, "b": 4.885, "c": 5.845, "alpha": 88.35, "beta": 82.8, "gamma": 87.49}, "sites": [["Cu", "2i", 0.0065, 0.2445, 0.3392], ["W", "2i", 0.4775, 0.2553, 0.8271], ["O", "2i", 0.2365, 0.9015, 0.3802], ["O", "2i", 0.2527, 0.4255, 0.6433], ["O", "2i", 0.2825, 0.9465, 0.909], ["O", "2i", 0.2845, 0.4271, 0.1222]]}}, "measured": ["Measured at an unlisted temperature: a = 4.710 Å, b = 4.885 Å, c = 5.845 Å, α = 88.35°, β = 82.80° and γ = 87.49° (Schofield et al., Acta Crystallographica B, 1997; COD 2101692). The relaxed volume is 1.7% smaller. In the measured cell, the relaxed fractional coordinates put every atom within 0.03 Å of its measured place."], "notes_on_the_results": {"notes": ["Relaxed CuWO₄: space group P-1, 12 atoms in the primitive cell, 10.91 Å³ per atom, 7.90 g/cm³", "Neighbours: Cu has 6 O (4 at 1.93 to 1.98 and 2 at 2.34 to 2.41 Å) [CuO₆ octahedron, uneven bonds, angles 80 to 100°]. W has 6 O at 1.77 to 2.19 Å [WO₆ octahedron, uneven bonds, angles 74 to 103°]. O1 has 1 W at 1.85 Å and 2 Cu at 1.96 and 1.98 Å. O2 has 1 W at 1.77 Å and 2 Cu at 1.93 and 2.41 Å. O3 has 2 W at 1.82 and 2.19 Å and 1 Cu at 2.34 Å. O4 has 1 Cu at 1.95 Å and 2 W at 1.99 and 2.03 Å. The shortest Cu–Cu distance is 2.97 Å, W–W 3.15 Å and Cu–W 3.43 Å.", "Formation energy: −1.832 eV per atom, from fcc Cu (space group Fm-3m), bcc W (space group Im-3m) and O₂ molecules.", "Magnetism: antiferromagnetic, with no net moment. Spins are parallel out to 4.62 Å, and opposed in all of the Cu–Cu pairs at 4.67 Å and in none at 4.73 Å. The spins form alternating (100) layers, 4.6 Å apart. The moments within atomic spheres, whose radii are about 0.4 of each atom's shortest bond and so grow with it, are Cu ±0.68, O1 ±0.10, O2 ±0.04, O4 ±0.04 μB.", "This is the lowest state found from 17 collinear starts. On the structure relaxed from parallel spins, rougher runs with fewer k-points give the states these energies in meV per Cu, by the share of Cu–Cu pairs that are opposed: this order (none at 2.96 Å, none at 3.11 Å, none at 4.63 Å and all at 4.67 Å), −14.4; none at 2.96 Å, all at 3.11 Å, all at 4.63 Å and none at 4.67 Å, −13.9; all at 2.96 Å, none at 3.11 Å, none at 4.63 Å and all at 4.67 Å, −12.8; all at 2.96 Å, all at 3.11 Å, all at 4.63 Å and none at 4.67 Å, −10.4; parallel, 0. With each relaxed and with the full k-points, this state lies 14.8 meV per Cu below parallel spins. The list leaves out further states, from −10.1 up.", "Band gap (r²SCAN+rVV10): 1.15 eV, indirect. The least direct gap is 1.18 eV. That is in the zone of the magnetic cell, which is twice as large as the crystal's primitive cell and folds its bands.", "Band gap in r²SCAN+rVV10, with spin–orbit coupling: 1.14 eV, against 1.15 eV without it.", "Spin moments in μB with the coupling (and without it, on the same k-mesh), given without their signs, and started from the ground state's own along c: Cu 0.68 (0.68). Orbital moments aren't counted.", "In r²SCAN+rVV10 the coupling raises the formation energy by 0.009 eV per atom, to −1.823."]}, "run_times": {"this_calculation": ["r²SCAN+rVV10 single point, 25 runs (spin-polarised): from 6 s (12 atoms, 72 k-points) to 31 s (24 atoms, 160 k-points) on 16 vCPUs, summing to 5.7 min.", "r²SCAN+rVV10 single point (12 atoms, 96 k-points, light settings): 6 s on 4 vCPUs (AMD EPYC).", "r²SCAN+rVV10 relaxation, 4 runs (spin-polarised): from 14 s (12 atoms, 144 k-points, 8 steps) to 2.8 min (24 atoms, 160 k-points, 6 steps) on 16 vCPUs, summing to 4.3 min.", "r²SCAN+rVV10 single point with band energies, 3 runs (24 atoms, 160 k-points, spin-polarised): from 26 s (bands at 15 k-points) to 51 s (bands at 155 k-points) on 16 vCPUs, summing to 2.0 min.", "r²SCAN+rVV10+SOC single point with band energies (24 atoms, 24 k-points, bands at 15 k-points): 5.9 min on 16 vCPUs (Intel Xeon).", "Together these used 4.8 vCPU-hours."]}}